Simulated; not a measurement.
{"formula": "Dy3AlC", "space_group": "Pm-3m", "property": "Bader charges", "method": {"name": "r²SCAN, with Bader's analysis of the density", "program": "our DFT code", "known_error": "In our tests on ten compounds of lanthanides with 4f in the core, our DFT code's charge on the lanthanide was 0.03 to 0.08 e higher than VASP's, and no other element's differed by more."}, "notes": ["A Bader charge is not an oxidation state: in a salt it's usually smaller, and in an alloy it also counts how the atoms share the space.", "Our own script averages the atoms' charges, and gives any maximum of the density on a bond between two like atoms of a non-metal or metalloid to those atoms.", "Electrons between the atoms, as in an electride, count as an atom's unless the density has a maximum there.", "The remaining notes are on the crystal's structure and ground state.", "Dy is calculated as trivalent, with its 4f electrons held in the core, so their moment and levels are left out. Its PAW file is pslibrary's, regenerated with an added f projector that was set by agreement with VASP."], "caution": "The crystal's structure or ground state is in some doubt; see the notes after the results.", "structure": {"cell": {"a": 4.871}, "sites": [["Dy", "3c", 0, 0.5, 0.5], ["Al", "1a", 0, 0, 0], ["C", "1b", 0.5, 0.5, 0.5]], "relaxed_in": "r²SCAN", "starting_structure": "a calculated one from the Materials Project"}, "values": {"mean_charges_e": {"Dy": 1.44, "Al": -2.11, "C": -2.22}, "mean_basin_volumes_Å3": {"Dy": 18.9, "Al": 41.4, "C": 17.5}}, "ground_state": {"method": "r²SCAN", "program": "our DFT code", "energy_above_hull_meV_per_atom": 0, "magnetic_order_without_4f_moments": "none"}, "notes_on_the_results": {"notes": ["The remaining notes are on the crystal's structure and ground state.", "The ground state's bands, in r²SCAN, touch or overlap only slightly, and that functional can close a real gap."]}, "run_times": {"this_property": ["Our DFT code, r²SCAN single point with Bader charges (5 atoms, 686 k-points): 6 s on 4 vCPUs (AMD EPYC)."]}}